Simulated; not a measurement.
{"formula": "AgCd2GaSe4", "space_group": "Pmn2_1", "property": "surface energy and band edges", "of": {"face": "(1 0 0)", "terminations": ["AgGaSe2, with Se at 2.01 Å beneath it as cut", "Se, with 2 Cd at 0.11 Å beneath it as cut"]}, "method": {"name": "r²SCAN+rVV10 on a slab, with HSE06 for the band edges that are marked so", "program": "dft", "known_error": "In our tests on ten faces, ionisation energies were on average 0.4 eV off in HSE06 and 0.8 in r²SCAN, and up to 1.1 and 1.7 too low (MgO), and seven faces' affinities 0.3 and 0.4 eV off on average, and up to 0.9 and 1.2; the surface energy is untested."}, "notes": ["The cut breaks 4.0 Cd–Se (2.63 to 2.64 Å), 2.0 Ag–Se (2.65 Å) and 2.0 Ga–Se (2.41 Å) bonds per nm², for the two new faces together.", "The slab's two sides differ, so its energy and stress are their means, and any pair of numbers is in the order of the terminations.", "The slab is bare and stoichiometric. A learned potential (PET-OMat) chose its cut and starting positions, from which r²SCAN+rVV10 relaxed it, with its middle held. A reconstruction may have been missed.", "The remaining notes are on the crystal's structure and ground state.", "r²SCAN+rVV10 puts Cu's and Ag's filled d levels too high, so such a compound's gap is typically 0.6 to 1.1 eV too narrow, and can close."], "structure": {"cell": {"a": 8.481, "b": 7.217, "c": 6.912}, "sites": [["Ag", "2a", 0, 0.1579, 0], ["Cd", "4b", 0.2466, 0.3252, 0.495], ["Ga", "2a", 0, 0.8228, 0.4997], ["Se", "2a", 0, 0.1367, 0.6183], ["Se", "2a", 0, 0.822, 0.1513], ["Se", "4b", 0.2369, 0.6744, 0.6128]], "relaxed_in": "r²SCAN+rVV10", "starting_structure": "a calculated one from the Open Quantum Materials Database", "slab": {"atoms": 48, "thickness_A": 25.4, "surface_cell": {"a": 6.91, "b": 7.22, "gamma": 90.0}}}, "values": {"mean_surface_energy_J_per_m2": 0.44, "ionisation_energy_eV": [5.8, 5.82], "electron_affinity_eV": [4.82, 4.83], "ionisation_energy_hse06_eV": [6.12, 6.15], "electron_affinity_hse06_eV": [4.59, 4.61], "mean_tensile_surface_stress_averaged_over_directions_N_per_m": 0.4, "outer_atoms_move_out_from_slab_middle_A": [{"Ag": -0.6, "Ga": -0.56, "Se": 0.19}, {"Se": 0.37}]}, "ground_state": {"method": "r²SCAN+rVV10", "program": "dft", "energy_above_hull_meV_per_atom": 2, "magnetic_order": "none"}, "run_times": {"this_property": ["The learned potential PET-OMat, first guess at the structure, which DFT may not use (16 atoms): 11 s on 4 vCPUs (AMD EPYC).", "The learned potential PET-OMat, screening and relaxations of candidate slabs, 3 runs (at most 128 atoms): from 44 s (1 face) to 7.8 min (14 faces) on 16 vCPUs (AMD EPYC), summing to 9.4 min.", "r²SCAN+rVV10 relaxation in a fixed cell, 8 runs (cell with vacuum): from 39 s (32 atoms, 12 k-points, 6 steps) to 2.1 min (48 atoms, 16 k-points, 5 steps) on 16 vCPUs (AMD EPYC), summing to 8.9 min.", "r²SCAN+rVV10 single point, 13 runs: from 13 s (32 atoms, 6 k-points, cell with vacuum) to 83 s (48 atoms, 20 k-points, cell with vacuum) on 16 vCPUs (AMD EPYC), summing to 9.8 min.", "r²SCAN+rVV10 single point, 3 runs: from 44 s (16 atoms, 80 k-points) to 50 s (32 atoms, 6 k-points, cell with vacuum) on 4 vCPUs (AMD EPYC), summing to 2.4 min.", "r²SCAN+rVV10 single point with band energies, 4 runs (48 atoms, cell with vacuum): from 99 s (15 k-points, bands at 14 k-points) to 2.6 min (20 k-points, bands at 20 k-points) on 16 vCPUs (AMD EPYC), summing to 8.5 min.", "r²SCAN+rVV10 single point with band energies, 2 runs (16 atoms, bands at 1 k-point): 26 s (32 k-points) and 33 s (54 k-points) on 4 vCPUs (AMD EPYC).", "HSE06 single point (16 atoms, 32 k-points): 36 s on 32 vCPUs (AMD EPYC).", "HSE06 single point, 4 runs (32 atoms, cell with vacuum): from 2.0 min to 3.0 min (both of those: 6 k-points) on 16 vCPUs (AMD EPYC), summing to 9.8 min.", "Together these used 13 vCPU-hours.", "These runs were for 4 cuts of its faces together."]}}